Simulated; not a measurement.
{"formula": "C12H10Cl2HgN2O4", "space_group": "P-1", "property": "Seebeck coefficient against doping and temperature", "of": {"carriers": "holes"}, "method": {"name": "Boltzmann equation at a constant relaxation time, on r²SCAN's bands with spin–orbit coupling and without rVV10", "program": "The DFT code and BoltzTraP2 26.3.1", "known_error": "In our only tests with gaps over 1 eV in r²SCAN, on three oxides and TiCoSb, whose gaps reach 2.2 eV, it fell short of all 14 measured coefficients, typically by a third. Our checks add no k-points between the lines that a note describes, so a value can occasionally be off by several times what they show, above all where many bands cross near an edge, as in a supercell."}, "notes": ["Each mass is that of one parabolic band with as many holes and the same conductivity or Seebeck coefficient.", "While one sign of carrier conducts, the coefficient depends on how the relaxation time changes with energy, and not on its length. The second set of values has scattering in proportion to the density of states, which in doped crystals missed measurements by more, nearly always falling short, and sometimes had the wrong sign.", "The highest power factor is sought among the dopings of 10¹⁷ to 10²¹ per cm³ that give the coefficient the carriers' own sign, and leave the Fermi level within 0.5 eV of the gap.", "Doping only moves the Fermi level in the static crystal's bands, which is crude at 10²¹ per cm³. Phonon drag and polarons are left out, and whether the crystal can be so doped or so heated isn't calculated.", "The remaining notes are on the crystal's structure and ground state.", "The gap in r²SCAN+rVV10 is typically 20 to 30% too narrow, by our tests."], "caution": "Some of these results are doubtful; see the notes after them.", "values": {"net_doping_per_cm3": [1e+18, 1e+19, 1e+20, 1e+21], "seebeck_coefficient_microvolt_per_K": {"300 K": [641, 442, 240, 38], "600 K": [688, 489, 290, 99], "900 K": [726, 528, 330, 136]}, "seebeck_coefficient_with_scattering_by_density_of_states_microvolt_per_K": {"300 K": [657, 458, 254, -3], "600 K": [672, 473, 272, 54], "900 K": [699, 500, 301, 97]}, "seebeck_coefficient_by_axis_microvolt_per_K": {"best conducting": {"300 K": [640, 441, 239, 29], "600 K": [681, 483, 283, 88], "900 K": [718, 519, 321, 126]}, "second": {"300 K": [786, 589, 410, 231], "600 K": [857, 659, 457, 224], "900 K": [842, 643, 443, 228]}, "third": {"300 K": [null, null, null, 212], "600 K": [856, 657, 454, 212], "900 K": [828, 630, 429, 211]}}, "conductivity_over_relaxation_time_1e18_per_ohm_m_s": {"300 K": [0.012, 0.12, 1.2, 8.3], "600 K": [0.0091, 0.09, 0.88, 6.5], "900 K": [0.0064, 0.064, 0.62, 4.9]}, "conductivity_over_relaxation_time_by_axis_1e18_per_ohm_m_s": {"best conducting": {"300 K": [0.037, 0.37, 3.6, 24], "600 K": [0.026, 0.26, 2.5, 18], "900 K": [0.018, 0.18, 1.7, 13]}, "second": {"300 K": [0.00029, 0.0029, 0.029, 1.1], "600 K": [0.00096, 0.0096, 0.1, 1.5], "900 K": [0.0013, 0.013, 0.13, 1.5]}, "third": {"300 K": [null, null, null, 0.022], "600 K": [1.6e-05, 0.00016, 0.0017, 0.027], "900 K": [2.2e-05, 0.00022, 0.0022, 0.025]}}, "fermi_level_below_the_valence_band_top_eV": {"300 K": [-0.15, -0.09, -0.03, 0.09], "600 K": [-0.34, -0.22, -0.1, 0.06], "900 K": [-0.55, -0.37, -0.19, 0.02]}, "conductivity_mass_in_electron_masses": {"300 K": [2.3, 2.3, 2.3, 3.4], "600 K": [3.1, 3.1, 3.2, 4.3], "900 K": [4.4, 4.4, 4.5, 5.7]}, "seebeck_mass_in_electron_masses": {"300 K": [3.1, 3.1, 2.9, 1.3], "600 K": [2.2, 2.2, 2.2, 1.8], "900 K": [2.0, 2.0, 2.0, 1.8]}, "highest_power_factor_over_relaxation_time_1e10_W_per_m_K2_s": {"300 K": 7.5, "600 K": 9.5, "900 K": 10}, "doping_at_that_power_factor_per_cm3": {"300 K": 2e+20, "600 K": 3e+20, "900 K": 5e+20}, "seebeck_coefficient_at_that_power_factor_microvolt_per_K": {"300 K": 192, "600 K": 191, "900 K": 193}, "gap_of_these_bands_eV": 2.4}, "structure": {"cell": {"a": 3.726, "b": 6.483, "c": 14.311, "alpha": 98.81, "beta": 96.02, "gamma": 96.58}, "sites": [["N", "2i", 0.063, 0.22, 0.1547], ["H", "2i", 0.0647, 0.5219, 0.4089], ["H", "2i", 0.1355, 0.5282, 0.8958], ["H", "2i", 0.1411, 0.3217, 0.7345], ["H", "2i", 0.2606, -0.0189, 0.2154], ["H", "2i", 0.388, 0.1484, 0.536], ["Hg", "1a", 0, 0, 0], ["C", "2i", 0.0641, 0.4381, 0.3373], ["C", "2i", 0.0455, 0.5891, 0.8322], ["C", "2i", 0.0484, 0.475, 0.7417], ["C", "2i", 0.1728, 0.1354, 0.2299], ["C", "2i", 0.1786, 0.2391, 0.3228], ["C", "2i", 0.3113, 0.1338, 0.4012], ["O", "2i", 0.2777, 0.2293, 0.4871], ["O", "2i", 0.4463, 0.9683, 0.386], ["Cl", "2i", 0.4667, 0.7672, 0.0681]], "relaxed_in": "r²SCAN+rVV10", "starting_structure": "a measured one from the Crystallography Open Database"}, "ground_state": {"method": "r²SCAN+rVV10", "program": "dft", "energy_above_hull_meV_per_atom": 214, "magnetic_order": "none"}, "notes_on_the_results": {"notes": ["The bands have a gap of 2.40 eV, against a gap of 2.43 eV without spin–orbit coupling.", "The sums count the calculated bands' states within 1.2 eV of the band edges, with BoltzTraP2's limit on the Fermi function's argument (fd._FD_XMAX) set to 60. For the second set, our script finds the mean squared velocity at each energy in bins of 0.005 meV, on up to eight randomly shifted k-meshes.", "BoltzTraP2 interpolated the bands from 843 k-points that symmetry leaves distinct, and misses further points near the edges by about 1 meV. The crystal's lattice planes lie up to 14.0 Å apart, so each k-point near a band edge was put on a line of 16 across the zone, at right angles to those planes. As a check, the sums were repeated with lines of half as many, and with a Fourier series that is smoother from one line to the next, each time with other random shifts. That changes the given tables of Seebeck coefficients and conductivities by 4% or less, with a coefficient's size taken as at least 86 μV/K and at most 500. Any that it changes by over 5%, or doesn't give, is null, as is an axis's coefficient wherever its conductivity is. So is any mass or power factor that rests on one, or itself changes by over 10%, or whose best doping isn't settled.", "The values without an axis are for grains of all orientations side by side. In so low a symmetry the axes are the conductivity's principal ones, which are found anew at each doping and temperature. It can conduct under 5% as well along the second and along the third as it does at best, so the coefficient there is of little use.", "The remaining notes are on the crystal's structure and ground state.", "Its volume ends 7% smaller than in the measured structure from which it began. The calculation leaves out thermal and zero-point expansion."]}, "run_times": {"this_property": ["r²SCAN single point, 2 runs (31 atoms): 7 s (30 k-points) and 15 s (140 k-points) on 16 vCPUs (AMD EPYC).", "r²SCAN single point with band energies, 2 runs (31 atoms, 30 k-points): 8 s (bands at 14 k-points) and 18 s (bands at 149 k-points) on 16 vCPUs (AMD EPYC).", "r²SCAN+SOC single point with band energies, 2 runs (31 atoms, 30 k-points): 51 s (bands at 71 k-points) and 68 s (bands at 97 k-points) on 16 vCPUs (Intel Xeon).", "r²SCAN+SOC single point with band energies, 3 runs (31 atoms, 30 k-points, bands at 239 k-points): 61 s to 2.6 min each on 16 vCPUs (Intel Xeon), summing to 4.9 min.", "BoltzTraP2, band interpolation and Boltzmann transport, 3 runs (31 atoms, 8 bands): from 15 s (423 irreducible k-points) to 36 s (843 irreducible k-points) on 4 vCPUs (AMD EPYC), summing to 87 s.", "Together these used 2.2 vCPU-hours."]}}